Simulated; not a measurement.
{"formula": "VMnRuGe", "space_group": "F-43m", "property": "optical response and colour of a metal", "method": {"name": "r²SCAN", "program": "dft", "known_error": "In our tests on 21 metals, its reflectance near 633 nm missed the measured one by 4 percentage points in the median, but by 19 to 28 in copper, TiN and AuAl₂, and in an earlier test by 38 in VN."}, "notes": ["The spectrum is that of independent particles, without local fields or spin–orbit coupling. The free electrons' damping isn't calculated, but taken as 0.1 eV. The transitions between bands are smeared by 0.1 eV, and their lifetimes, which would smooth peaks and dips, are left out.", "A reflectance is a flat surface's at normal incidence, and the colour is that of its mirror reflection in daylight. They and ε are means over polarisations. The film is free-standing and has that mean ε, and the sunlight is AM1.5G. The sphere is far smaller than the wavelength, and a value for a range is a mean over photon energy. The dip is the lowest clear local minimum from 390 to 750 nm, and its place is only rough.", "The lowest plasmon is taken as the first energy at which ε₁ rises through zero with an ε₂ under 2, or under 5 if that zero is sharp. The strongest peak of energy loss can lie far higher. Over 8 eV ε₁ often grazes zero, so the plasmon can be many eV wide, and another zero could have counted. Its energy hasn't been tested against measurement."], "structure": {"cell": {"a": 5.85}, "sites": [["V", "4a", 0, 0, 0], ["Mn", "4c", 0.25, 0.25, 0.25], ["Ru", "4d", 0.75, 0.75, 0.75], ["Ge", "4b", 0.5, 0.5, 0.5]], "relaxed_in": "r²SCAN", "starting_structure": "a calculated one from the Open Quantum Materials Database"}, "values": {"unscreened_plasma_energy_of_free_electrons_eV": 1.95, "lowest_plasmon_eV": 9.82, "interband_onset_eV": 0.9, "reflectance_percent": {"450 nm": 56, "550 nm": 66, "633 nm": 63, "650 nm": 63}, "permittivity_at_633_nm": {"ε1": 22, "ε2": 47}, "dip_in_reflectance": {"wavelength_nm": 440, "reflectance_percent": 54}, "interband_ε2": {"0.5 eV": 0.22, "0.75 eV": 0.37, "1 eV": 2.8, "1.25 eV": 14, "1.5 eV": 38, "2 eV": 45, "3 eV": 36, "5 eV": 11}, "colour_CIELAB": {"L*": 85, "a*": -6, "b*": 6, "C*": 9}, "sunlight_absorbed_by_an_opaque_piece_percent": 40, "daylight_through_a_10_nm_film_percent": 7, "absorption_of_a_small_sphere_in_water_um2_per_um3": {"400 to 700 nm": 6.6, "700 to 1350 nm": 0.95}, "mean_interband_ε2_from_800_to_2500_nm": 11}, "ground_state": {"method": "r²SCAN", "program": "dft", "energy_above_hull_meV_per_atom": 76, "magnetic_order": "none"}, "notes_on_the_results": {"notes": ["The mean ε₁ first rises through zero at 0.32 eV, but with an ε₂ of 11 that is too damped to count as a plasmon. The lowest zero that is sharp, or has little loss, is the plasmon at 9.82 eV.", "Up to 8 eV, the mean ε₂ of the transitions between bands has local peaks of 55 at 2.2 eV and 38 at 3.1 eV. It first reaches 1 at 0.90 eV. A clear window, in which it stays under 1 just above the plasmon, is looked for only where the plasmon lies under 5 eV.", "Between 0.5 and 5 eV, a small sphere of it in water absorbs with its most prominent peak at 2.76 eV, where its cross-section for each volume is 12 μm² per μm³ and ε is 1.4 + 24i. By 5 eV that cross-section has risen further, to 50. The sphere's plasmon needs ε₁ near −3.5 and a small ε₂."]}, "run_times": {"this_property": ["r²SCAN single point with independent-particle optics (4 atoms, 11×11×11 k-mesh, 62 bands, k·p interpolation between the k-points): 24 s on 4 vCPUs (AMD EPYC)."]}}